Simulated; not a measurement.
{"formula": "Ag5Au3", "space_group": "I-4m2", "property": "Bader charges", "method": {"name": "r²SCAN, with Bader's analysis of the density", "program": "our DFT code", "known_error": "In our tests on over 100 crystals, our DFT code's and VASP's mean charges of an element differed by 0.01 e in the median, and by about 0.3 e at most, in perchlorates, where our DFT code's match a calculation with all the electrons."}, "notes": ["Sites are numbered by element in the order of the structure's list, and are given only where an element's atoms differ by 0.05 e or more.", "A Bader charge is not an oxidation state: in a salt it's usually smaller, and in an alloy it also counts how the atoms share the space.", "Our own script averages the atoms' charges, and gives any maximum of the density on a bond between two like atoms of a non-metal or metalloid to those atoms.", "Electrons between the atoms, as in an electride, count as an atom's unless the density has a maximum there.", "The values leave out spin–orbit coupling."], "values": {"mean_charges_e": {"Ag": 0.16, "Au": -0.27}, "charges_of_unlike_sites_e": {"Ag1": 0.22, "Ag2": 0.12, "Ag3": 0.17, "Au1": -0.23, "Au2": -0.29}, "mean_basin_volumes_Å3": {"Ag": 16.2, "Au": 19.3}}, "structure": {"cell": {"a": 4.103, "c": 16.51}, "sites": [["Ag", "2a", 0, 0, 0], ["Ag", "4e", 0, 0, 0.2503], ["Ag", "4f", 0, 0.5, 0.125], ["Au", "2b", 0, 0, 0.5], ["Au", "4f", 0, 0.5, 0.6258]], "relaxed_in": "r²SCAN", "starting_structure": "a calculated one from the Alexandria database"}, "ground_state": {"method": "r²SCAN", "program": "our DFT code", "energy_above_hull_meV_per_atom": 2, "magnetic_order": "none"}, "run_times": {"this_property": ["Our DFT code, r²SCAN single point with Bader charges (8 atoms, 675 k-points): 36 s on 4 vCPUs (AMD EPYC)."]}}